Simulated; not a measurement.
{"formula": "Ca2TiIr3", "space_group": "P6_3/mmc", "property": "electric field gradients and quadrupole couplings", "method": {"name": "r²SCAN", "program": "dft", "known_error": "These runs use's own PAW data, which differ from the ground state's."}, "notes": ["The gradients are for atoms at rest. Vzz is the tensor's principal value of largest size. A coupling is the size of eQVzz/h, for the isotope's tabulated quadrupole moment Q (Stone, IAEA, INDC(NDS)-0833, 2021).", "Spin–orbit coupling is left out, which can move the gradients at and beside Ir. In our tests it moved some heavy elements' by next to nothing, and Bi's in Bi₂Se₃ by over half."], "caution": "Some of these results are doubtful; see the notes after them.", "values": {"sites": {"Ca": {"Vzz_1e21_V_per_m2": 2.08, "asymmetry": 0.0, "isotope": "43Ca", "quadrupole_coupling_size_MHz": 2.05, "highest_NQR_line_MHz": 0.44}, "Ti": {"Vzz_1e21_V_per_m2": -7.41, "asymmetry": 0.0, "isotope": "49Ti", "quadrupole_coupling_size_MHz": 44.3, "highest_NQR_line_MHz": 9.49}, "Ir": {"Vzz_1e21_V_per_m2": 37.0, "asymmetry": 0.41, "Vzz_axis": "along c", "isotope": "191Ir", "quadrupole_coupling_size_MHz": 731, "highest_NQR_line_MHz": 375}}}, "structure": {"cell": {"a": 5.61, "c": 7.96}, "sites": [["Ca", "4f", "1/3", "2/3", 0.0685], ["Ti", "2a", 0, 0, 0], ["Ir", "6h", 0.8283, 0.6566, 0.25]], "relaxed_in": "r²SCAN", "starting_structure": "a guess, made by putting other elements into another crystal's structure, and relaxing or resizing it with learned potentials"}, "ground_state": {"method": "r²SCAN", "program": "dft", "energy_above_hull_meV_per_atom": 0, "magnetic_order": "none"}, "notes_on_the_results": {"notes": ["By Löwdin's projections in the DFT code, Ir's d orbitals hold 8.11 electrons, and dxy + dx²−y² − (dxz + dyz)/2 − dz² is −0.13, with z along the axis of Vzz. These counts move charge from anions to cations, so they compare only between sites with like neighbours, and to about 0.03 electron. A positive imbalance makes Vzz more positive, but uneven p orbitals, which aren't counted, often outweigh it.", "The gradient at Ir is less sure than the known error says.", "At Ca and Ti, a coarser mesh of k-points may change the gradient by up to a quarter, or by 0.04 × 10²¹ V/m² where it is small."]}, "run_times": {"this_property": ["r²SCAN single point with electric field gradients (12 atoms, 1,152 k-points): 37 s on 4 vCPUs (Intel Xeon).", "r²SCAN single point with electric field gradients on a coarser k-mesh as a check (12 atoms, 567 k-points): 17 s on 4 vCPUs (Intel Xeon).", "r²SCAN single point (12 atoms, 567 k-points): 26 s on 4 vCPUs (AMD EPYC).", "Together these used 5.3 vCPU-minutes."]}}